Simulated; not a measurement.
{"formula": "Zn2Si2As3P", "space_group": "C2", "property": "second-order optical susceptibility", "method": {"name": "r²SCAN perturbation theory to third order, for the electrons at low frequency with the ions held", "program": "The DFT code, with our own scripts for the figures over directions", "known_error": "In our tests on CdTe, ZnGeP₂, GaAs and ZnO, whose gaps in r²SCAN are under 1.5 eV, the largest entries were 1.2, 1.2, 1.35 and 3.2 times those measured with infrared light (ZnO's by Zu et al., arXiv:2304.14532), and a smaller entry was far rougher."}, "notes": ["The response has local fields but no excitons, and keeps r²SCAN's own gap, which is about 1.4 eV on its k-mesh, though a mesh can miss the band edges.", "d is half of χ⁽²⁾, in Voigt's notation with x along a, y along b and z normal to both. Symmetry, and Kleinman's at low frequency, gives the entries that aren't listed, and all change sign in the inverted crystal.", "A powder's d is Kurtz and Perry's root mean square over orientations, which ignores phase matching. The largest d is a size, without its sign.", "A direction in square brackets is a lattice vector's.", "The remaining notes are on the crystal's structure and ground state.", "The gap in r²SCAN is typically 20 to 30% too narrow, by our tests."], "values": {"powder_d_pm_per_V": 64.9, "largest_d_with_pump_and_harmonic_polarised_alike_pm_per_V": 92.2, "light_polarised_for_that_d": "along [1 2 −1]", "d_pm_per_V": {"d16": 62.3, "d23": -57.4, "d14": -48.0, "d22": 3.76}, "refractive_indices_for_light_polarised": {"along b": 3.243, "at θ = 17° from z and φ = 180° from x": 3.244, "at θ = 73° from z and φ = 0° from x": 3.274}, "miller_ratio_pm_per_V": 0.074}, "structure": {"cell": {"a": 12.112, "b": 5.557, "c": 5.537, "beta": 116.85}, "sites": [["Zn", "4c", 0.1212, 0, 0.8621], ["Si", "4c", 0.1232, 0.514, 0.3786], ["As", "2a", 0, 0.2726, 0], ["As", "4c", 0.2499, 0.7599, 0.2611], ["P", "2b", 0, 0.74, 0.5]], "relaxed_in": "r²SCAN", "starting_structure": "a calculated one from the Materials Project"}, "ground_state": {"method": "r²SCAN", "program": "dft", "energy_above_hull_meV_per_atom": 4, "magnetic_order": "none"}, "notes_on_the_results": {"notes": ["Miller's ratio is the powder's d over the cube of the mean linear susceptibility. The run bounds its own numerical error at 0.02 pm/V in an entry of d."]}, "run_times": {"this_property": ["r²SCAN DFPT Raman tensors and χ⁽²⁾ with their ground state (8 atoms, 4×4×4 k-mesh, 9×9×9 k-mesh for the density and further k-points of its own for the field's response): 9.3 min on 16 vCPUs (AMD EPYC)."]}}